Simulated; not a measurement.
{"formula": "Bi6SeO12", "space_group": "R-3", "property": "point defect", "of": {"defect": "interstitial O"}, "method": {"name": "DD-RSH-CAM supercell at one k-point, with the atoms held where r²SCAN left them after a search in PBEsol, and corrected for its size", "program": "VASP 6.6.1, with our DFT code for the band gap and the permittivities, and pydefect 0.10.1 for the correction", "known_error": "This sort of defect wasn't checked systematically, but donors' levels deeper than 0.1 eV were 0.4 eV from measured ones on average, and anion vacancies' 0.2 eV."}, "notes": ["Charges from +2 to −2 were calculated, in a supercell of 76 atoms whose images lie 10.4 Å apart. There, at one mean-value k-point, away from Γ, VASP relaxed 17 defect structures with PBEsol, and then, with r²SCAN, the best at each charge that the defect held. A relaxation stops, often at its first step in the second functional, once it is predicted to gain under 4 meV more in the first or 8 meV in the second, and that gain is counted. One that runs out of steps may have up to 50 meV left. The size correction (after Kumagai and Oba) uses a static permittivity of 25 to 46 by axis.", "VASP then ran DD-RSH-CAM on six of the defect's structures and on the perfect cell, with the atoms held. Those are the states that were stable in r²SCAN or might become so, and the hybrid hasn't tested any other charge. The valence-band top is the perfect cell's highest level, moved by r²SCAN's step from its k-point to the true top, and the gap of 3.6 eV is DD-RSH-CAM's by our DFT code. These values leave out spin–orbit coupling, which narrows the ground state's gap by 0.13 eV. DD-RSH-CAM's share of exact exchange falls from 100% at short range to 17% at long range, which is the inverse of the crystal's electronic permittivity, and is half way between at 0.4 Å.", "Each charge's spin was chosen at a k-point that splits degenerate levels, and in PBEsol unless another came close there, so a higher one may be the true one. Only its likeliest places were calculated, so a lower one may have been missed. Only the nearest neighbours are listed, so longer bonds may be left out.", "In our tests on nine oxides of Zn, Cd or main-group metals, DD-RSH-CAM's gap was always wider than the measured one, by 0.7 eV on average. So this gap may be too wide, and levels may lie nearer one edge or both than is given.", "The remaining notes are on the crystal's structure and ground state.", "With spin–orbit coupling a gap in r²SCAN is usually too narrow, so it needn't be nearer the real one than the gap without."], "caution": "Some of these results are doubtful; see the notes after them.", "values": {"host_band_gap_eV": 3.61, "stable_charges": null, "transition_levels": [{"charges": "+2/+1", "above_valence_band_eV": 0.93, "below_conduction_band_eV": 2.68}, {"charges": "+1/-1", "above_valence_band_eV": null, "below_conduction_band_eV": null}, {"charges": "-1/-2", "above_valence_band_eV": 2.35, "below_conduction_band_eV": 1.26}]}, "structure": {"cell": {"a": 10.412, "c": 9.186}, "sites": [["Bi", "18f", 0.0471, 0.2372, 0.6597], ["Se", "3a", 0, 0, 0], ["O", "18f", 0.0363, 0.161, 0.8894], ["O", "18f", 0.0399, 0.203, 0.3922]], "relaxed_in": "r²SCAN", "starting_structure": "a calculated one from the Alexandria database"}, "ground_state": {"method": "r²SCAN", "program": "our DFT code", "energy_above_hull_meV_per_atom": 103, "magnetic_order": "none"}, "notes_on_the_results": {"notes": ["At a charge of 0 it was run only without spin, between two states that have spin. So a lower state there may have been missed, and the level that skips it isn't settled.", "As the Fermi level rises through the gap, the defect's charge seems to go from +2 to +1, then −1, then −2. (+2/+1) lies 0.93 eV above the valence-band top and 2.68 eV below the conduction-band bottom. (+1/−1) isn't settled, and came out 1.50 eV above the valence-band top and 2.11 eV below the conduction-band bottom. It takes more than one electron at once (negative U), and there the charge 0 lies 0.14 eV higher. (−1/−2) lies 2.35 eV above the valence-band top and 1.26 eV below the conduction-band bottom.", "Counting from the valence-band top, the study from r²SCAN's energies, in HSE06's gap of 3.0 eV, has (+2/0) at 0.76 eV; (0/−1) at 1.13 eV; (−1/−2) at 1.97 eV. That puts (+2/0) 2.27 eV, (0/−1) 1.89 eV and (−1/−2) 1.05 eV below HSE06's conduction-band bottom.", "At a charge of −2, it has 3 Bi at 2.24 Å and 4 O at 2.51 to 2.65 Å. At a charge of −1, with one unpaired electron and 56% of the atoms' spin on two O and one Bi, it has 3 Bi at 2.10 to 2.14 Å and 3 O at 2.48 to 2.51 Å. At a charge of +1, with one unpaired electron and 51% of the atoms' spin on one O, it has 1 O at 1.40 Å. At a charge of +2, it has 1 O at 1.41 Å.", "At a charge of +1, DD-RSH-CAM leaves a force of 2.6 eV/Å, net of any in the perfect cell, on an atom, so that state might gain up to some tenths of an eV by relaxing.", "The remaining notes are on the crystal's structure and ground state.", "Without spin–orbit coupling, a wide gap in r²SCAN of an oxide of Bi is typically within about 10% of the measured edge of absorption."]}, "run_times": {"this_property": ["Our DFT code, r²SCAN DFPT permittivity and Born charges with their ground state (19 atoms, 4×4×4 k-mesh, further k-points of its own for the field's response): 16 s on 16 vCPUs (AMD EPYC).", "Our DFT code, RPA@r²SCAN dielectric matrix at one q-point with its ground state (19 atoms, 4 k-points, 1,199 empty bands, 150 eV screening cutoff): 27 s on 16 vCPUs (AMD EPYC).", "Our DFT code, DD-RSH-CAM single point (19 atoms, 54 k-points): 83 s on 16 vCPUs (AMD EPYC).", "Our DFT code, DD-RSH-CAM's screened stand-in single point with band energies (19 atoms, 54 k-points, bands at 2 k-points): 1.8 min on 16 vCPUs (AMD EPYC).", "Our DFT code, r²SCAN single point, 2 runs (19 atoms): 24 s (54 k-points) and 31 s (144 k-points) on 4 vCPUs.", "Our DFT code, HSE06 single point with band energies (19 atoms, 54 k-points, bands at 2 k-points): 99 s on 16 vCPUs (AMD EPYC).", "Our DFT code, r²SCAN single point with band energies (19 atoms, 80 k-points, bands at 4 k-points): 16 s on 4 vCPUs (Intel Xeon 6975P-C).", "Our DFT code, r²SCAN DFPT Γ-point phonons, permittivity and Born charges with their ground state (19 atoms, 4×4×4 k-mesh, further k-points of its own for the field's response): 3.6 min on 4 vCPUs (Intel Xeon 6975P-C).", "pydefect, finite-size charge corrections, 28 runs: 2 to 8 s each on 4 vCPUs, summing to 89 s.", "Its runs, timed or not, include those on the perfect crystal, and the semilocal search for the defect's structures."]}}